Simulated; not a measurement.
{"formula": "Ba2BiNpO6", "space_group": "C2/m", "property": "refractive index and optical absorption", "method": {"name": "r²SCAN by independent particles, moved to HSE06's gap, without excitons, local fields, phonons or spin–orbit coupling", "program": "dft", "known_error": "In our test on PbTe, whose gap spin–orbit coupling nearly closes, this method falsely made it a solar cell of 28% efficiency."}, "notes": ["Spin–orbit coupling, which is left out, splits a partly filled f shell, and may change the gap and this spectrum markedly.", "The onsets share the error of HSE06's gap. We have no test on such magnets, and in our tests on four magnetic dioxides of actinides HSE06 missed the measured gap by 0.3 eV on average.", "The remaining notes are on the crystal's structure and ground state.", "A partly filled 5f shell has several states in r²SCAN, and a calculation can end in one that is up to 0.1 eV per atom above the lowest, with another gap and another ranking of the magnetic orders.", "The ground state's moments on neptunium are the spins alone, without the orbital moments that spin–orbit coupling brings. The real moments on neptunium, and their order, may be quite different, or they may vanish.", "r²SCAN puts the filled 5f levels of neptunium too high and the empty ones too low, so the real gap may be much wider than r²SCAN's, as it was by 1.5 to 2 eV in our tests of three dioxides.", "The ground state's two gaps alone don't show whether spin–orbit coupling has inverted the bands.", "With spin–orbit coupling a gap in r²SCAN is usually too narrow, unless the bands are inverted, so it needn't be nearer the real one than the gap without.", "r²SCAN can choose the wrong magnetic order, or give one to a crystal that really has none."], "caution": "Some of these results are doubtful; see the notes after them.", "values": {"refractive_index_at_long_wavelengths": 2.16, "electronic_permittivity": 4.67, "refractive_index_at_589_nm": 2.23, "refractive_index_at_589_nm_by_polarisation": {"at 20° from a": 2.21, "along b": 2.24, "at 15° from c": 2.25}, "birefringence_at_long_wavelengths": 0.03, "birefringence_at_589_nm": 0.035, "abbe_number": 20, "onset_of_direct_absorption_at_1_per_μm_eV": 3.24, "onset_above_band_gap_eV": 0.33, "onset_of_direct_absorption_at_10_per_μm_eV": 4.29, "direct_absorption_at_589_nm_per_μm": 0, "efficiency_of_an_ideal_solar_cell_0.5_μm_thick_by_direct_absorption_percent": 2.4}, "structure": {"cell": {"a": 10.776, "b": 6.193, "c": 6.281, "beta": 125.68}, "sites": [["Ba", "4i", 0.2507, 0, 0.7405], ["Bi", "2a", 0, 0, 0], ["Np", "2d", 0, 0.5, 0.5], ["O", "4i", 0.2628, 0, 0.1805], ["O", "8j", 0.0482, 0.2603, 0.31]], "relaxed_in": "r²SCAN", "starting_structure": "a calculated one, made by putting other elements into a structure from the Materials Project or the Crystallography Open Database and relaxing it with the learned potential PET-OMat"}, "ground_state": {"method": "r²SCAN", "program": "dft", "energy_above_hull_meV_per_atom": 28, "magnetic_order": "antiferromagnetic"}, "notes_on_the_results": {"notes": ["Spin–orbit coupling takes much of r²SCAN's gap, so this spectrum, which lacks it, may be far from the real one.", "Every transition is moved up by 1.84 eV, which makes the least direct gap 3.04 eV, as in HSE06. The band gap in HSE06 is 2.91 eV, and without phonons nothing is absorbed between the two.", "The transition across r²SCAN's least direct gap is forbidden or nearly so: its Kane energy 2|p|²/m is under 0.01 eV. The first transition at that point whose mean Kane energy is 1 eV or more lies 2.85 eV higher.", "Some polarisation reaches 1 per μm at 3.10 eV, and at 3.64 eV all of them do, a spread of 0.54 eV. The first polarisation lies along b and the last at 10° from c, 90° apart. In between, the strongest absorption falls back to 0.19 per μm, at 3.50 eV.", "Up to 10 eV, the mean ε₂, smoothed by 0.1 eV, has 6 peaks, of which the lowest in energy and the most prominent are 0.37 at 3.4 eV, 5.7 at 4.6 eV, 4.2 at 5.9 eV and 5.7 at 7.2 eV.", "Sunlight (AM1.5G) offers 2.4 mA/cm² above the band gap of 2.91 eV, of which a film 500 nm thick on a mirror, with no reflection at its front, absorbs 1.0 by direct transitions. With only the radiative loss of a perfect absorber with that gap, a film's efficiency would be 2.4%. That is as uncertain as the absorption near the edge.", "The shift exceeds the gap that it corrects, so the strength of the absorption near the edge is uncertain. Where that absorption is strong, the index is uncertain too, even at long wavelengths. In a magnet one shift for all transitions is crude, and those within an ion's own shell, which colour many such crystals, are missing. With Bi and Np, spin–orbit coupling could lower the edge by anything from almost nothing to about 1.2 eV, and no value from this spectrum is corrected for that. If p, d or f levels of Bi and Np form a band edge, spin–orbit coupling mixes them, which can brighten a weak or forbidden transition, though not one that parity forbids, and can shrink the spread between polarisations. r²SCAN misplaces the f levels of Np, so the transitions from or to them are unreliable."]}, "run_times": {"this_property": ["HSE06 single point with band energies, 2 runs (20 atoms, 24 k-points, bands at 5 k-points, spin-polarised): 10 to 12 min each on 16 vCPUs (Intel Xeon).", "PBEsol+U single point, 2 runs (20 atoms, 15 k-points, spin-polarised): 19 s to 3.2 min each on 4 vCPUs (Intel Xeon).", "PBEsol+U search for the lowest filling of the orbitals (20 atoms, 15 k-points, spin-polarised, light settings): 8.0 min on 4 vCPUs (Intel Xeon).", "r²SCAN single point with independent-particle optics, 2 runs (20 atoms, 108 k-points, spin-polarised): 36 s (1 k-point for the optics, 71 empty bands) and 21 min (113 empty bands, k·p interpolation between the k-points) on 16 vCPUs (Intel Xeon).", "Together these used 12 vCPU-hours."]}}